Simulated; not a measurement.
{"subject": "A step of wet etching: the Si–O bond of Si(OSiH₃)F₂–OSiH₃, attacked in water by NH₂O⁻, with 3 further water molecules", "context": "The cluster is a free molecule that stands for one site of SiO₂, with no lattice to hold it. The etchant is met in alkalis with hydroxylamine. Clusters and etchants are crossed systematically, so this needn't be a workable etch, and one step's rate isn't a film's etch rate.", "cluster_smiles": "F[Si:1](F)(O[SiH3])[O:2][SiH3]", "etchant_smiles": "[O-:3]N", "numbered_atoms": "1 is the centre, 2 leaves it, and 3 or an atom like it attacks. Protons on N, O, S and halogens are free to move, so the names are of the starting forms.", "total_charge": -1, "method": {"search": "A learned potential (OrbMol-v2), with a correction for the solvent that we fitted to DFT, searched at random for the complexes, intermediates and saddles, with protons passing directly or by way of the other molecules. It kept only paths on which the named etchant breaks the named bond, though a water may bind the centre too, and which leave the cluster's other bonds whole. So an attack by another of the molecules, on another bond or on a capping group may be faster. Most of that search ran on a quicker network that we taught to copy the potential, which then refined the lowest. All structures are closed shells, so no path by way of radicals, or of the solid's own electrons and holes, was searched.", "structures_and_vibrations": "B3LYP-D4 in PySCF, in a C-PCM continuum of water with SMD's radii (but at least 2 Å for metals), then converged the lowest candidates, followed each saddle downhill to both its ends by relaxations in short steps, and gave the vibrations, by differences of its forces. Its basis is def2-SVP on H to F, and def2-TZVP on heavier atoms without the main groups' f functions, with diffuse functions on N, chalcogens and halogens. Every structure, vibration and energy here is from DFT or beyond. ", "energies": "Final energies are single points by PySCF, in the def2-TZVPD basis with density fitting, in SMD's continuum of water at 25 °C, with SMD18's radii for Br and I and at least 2 Å for each metal. Elements past Kr have def2's scalar-relativistic core potentials, and there is no other relativity, no spin–orbit coupling and no counterpoise correction. The second continuum is C-PCM, with 1.2 times the van der Waals radii (1.32 Å for H, and at least 2.4 Å for metals) and no surface tensions. The values in a vacuum are on the same structures. There most ions with two or more negative charges don't bind their last electrons, which only the basis holds in. CCSD(T) is a composite estimate of its basis limit in a vacuum, with ωB97M-V's solvation energy added: Hartree–Fock in quadruple zeta, MP2's correlation extrapolated from triple and quadruple zeta (both by PySCF), and Psi4's DLPNO-CCSD(T) less its local MP2 in triple zeta, with its normal cut-offs, but for a tight one on pairs and looser ones on triples. The bases are jun-cc-pV(n+d)Z for H, B to F and Al to Cl, cc-pwCVnZ for the d block, and aug-cc-pwCVnZ less its highest diffuse shell for the heavier p block, with core potentials from Cu on. The d block's outer cores and the heavier p block's d shells are correlated, and other cores are frozen. On 14 small reactions of ours, the local approximation was 0.014 eV (0.6% of their mean size) from canonical CCSD(T) on average, and at most 0.04 eV (3%), and bound every complex a little too weakly.", "charges_and_bond_orders": "Charges, Wiberg's bond orders (both in intrinsic atomic orbitals) and frontier levels are ωB97M-V's in SMD. Atoms are numbered by their lines in that point's own structure, and angles are in degrees.", "free_energies": "A free energy adds to each method's energy the zero-point and thermal terms of a rigid rotor and harmonic oscillator, with Grimme's free-rotor entropy for soft modes, at 1 mol/L. Each state is the lowest arrangement that was found for it, with no symmetry number or entropy of conformers, so values are for one bond. Changes of conformer and of hydrogen bonds, the moves of protons away from an intermediate's centre or within the reactants' and products' complexes, and a metal's uptake of water are all taken to be fast.", "barriers_and_rates": "The barrier is the largest rise in free energy along the path, from the separate reactants, their complex, or any intermediate that is reached before that rise's top. B3LYP-D4, with estimated thermal terms, judges which minima off the path are so reached. But where such a minimum seemed deep enough to raise the barrier, and its way in lay within about 30 kJ/mol of that top, ωB97M-V at 25 °C settles it for all methods. Every method's barrier is along the path that is lowest by ωB97M-V, which needn't be its own lowest. Rates are Eyring's, with no tunnelling or recrossing. The continuum is that of pure water at 25 °C at every temperature, which is a rough stand-in for a hot or concentrated bath, and its own entropy is counted in the energy. Bringing molecules together costs a gas's entropy here, so a barrier from the separate reactants probably grows too fast with temperature, by roughly 15 kJ/mol in 100 K, and these rates give no reliable activation energy."}, "known_errors": "These calculations missed their check against measurements, in every method. On 31 measured rates of molecules in water, ωB97M-V's barriers are 13 kJ/mol (17%) off on average, which is over a hundredfold in rate. It orders 49 of 53 clearly different pairs of molecules' rates rightly, but its differences are about as far off as the measured ones are large. Against 19 etch rates of Si, Ge and their compounds, each taken as one site's barrier, it's 27 kJ/mol (30%) off, and orders only 16 of 21 clear pairs rightly, so it doesn't predict selectivities. Its 22 activation energies are 30 kJ/mol (51%) too low on average. No molecule tested an oxidation, fluoride's attack on Si, or any bond of Si or Ge but Si–O, and nothing tested HfO₂, ZrO₂, a low-k film or any III–V compound but AlN. For Si–O bonds, ωB97M-V's barriers are 13 kJ/mol (19%) too high on average for four methylsiloxanes with H₃O⁺ and OH⁻, but 30 (30%) too low against six etch rates of silica. In our own tests, three new searches in place of the one, with an earlier and less thorough way of following them up, moved 102 barriers by 4 kJ/mol (6%) on average, 13 of them by over 10, and by at most 26. Converging and vibrating the structures again in a triple-zeta basis on every atom moved 21 smaller cases' barriers by 1.2 kJ/mol (1.4%) on average, and by at most 4. The forces leave out the grid's response. Adding it, on a finer grid, moved 34 structures' free energies by 0.3 kJ/mol on average (0.4% of a typical barrier), and by at most 3.", "separate_reactants": {"about": "The zero of every level is the cluster alone at 1 mol/L, and the etchant together with its waters at 1 mol/L, each in the continuum. The etchant's waters are arranged as in a further search, for forms with fewer hydrogen bonds, whose softer vibrations lower the free energy. ", "cluster": {"centre": "Si2", "centre's_charge": 2.09, "centre's_neighbours": [{"atoms": "Si2–O6", "group": "O(Si), which leaves", "length_ang": 1.59, "bond_order": 0.78, "charge": -1.02, "hydrogen_bonds_accepted": 0}, {"atoms": "Si2–F1", "group": "F", "length_ang": 1.597, "bond_order": 0.64, "charge": -0.58, "hydrogen_bonds_accepted": 0, "angle_from_the_leaving_atom": 109}, {"atoms": "Si2–F3", "group": "F", "length_ang": 1.596, "bond_order": 0.64, "charge": -0.58, "hydrogen_bonds_accepted": 0, "angle_from_the_leaving_atom": 109}, {"atoms": "Si2–O4", "group": "O(Si)", "length_ang": 1.589, "bond_order": 0.78, "charge": -1.02, "hydrogen_bonds_accepted": 0, "angle_from_the_leaving_atom": 115}], "highest_filled_eV": -11.351, "lowest_empty_eV": 0.655, "imaginary_modes_counted_as_real_per_cm": ["36i"]}, "etchant_with_its_waters": {"molecules": "H₂NO⁻ + 3 H₂O", "highest_filled_eV": -8.154, "imaginary_modes_counted_as_real_per_cm": ["20i"]}}, "mechanism": "associative: the centre takes a new group, and the bond breaks afterwards", "lowest_path_found": [{"point": "the reactants' complex", "molecules": "Si₃H₆O₂F₂ + H₂NO⁻ + 3 H₂O", "free_energy_at_25_C_kJ_per_mol": {"ωB97M-V": 29.9, "PBE0-D3(BJ)": 36.6, "r²SCAN-D4": 29.2, "LC-ωPBE-D3(BJ)": 37.0, "ωB97M-V in C-PCM": 30.4}, "energy_without_thermal_terms_by_ωB97M-V_kJ_per_mol": -37.7, "centre": "Si2", "centre's_charge": 2.06, "centre's_neighbours": [{"atoms": "Si2–O6", "group": "O(Si), which leaves", "length_ang": 1.595, "bond_order": 0.77, "charge": -1.01, "hydrogen_bonds_accepted": 0}, {"atoms": "Si2–F1", "group": "F", "length_ang": 1.599, "bond_order": 0.63, "charge": -0.57, "hydrogen_bonds_accepted": 0, "angle_from_the_leaving_atom": 112}, {"atoms": "Si2–F3", "group": "F", "length_ang": 1.605, "bond_order": 0.63, "charge": -0.58, "hydrogen_bonds_accepted": 0, "angle_from_the_leaving_atom": 106}, {"atoms": "Si2–O4", "group": "O(Si)", "length_ang": 1.596, "bond_order": 0.77, "charge": -1.01, "hydrogen_bonds_accepted": 0, "angle_from_the_leaving_atom": 118}]}, {"point": "saddle 1", "what": "Between the two ends of its descents, Si2–O11 forms and H23 moves from O11 to O8.", "unstable_mode_per_cm": "184i", "that_mode_mostly_changes": ["Si2–O11"], "free_energy_at_25_C_kJ_per_mol": {"ωB97M-V": 34.6, "PBE0-D3(BJ)": 39.8, "r²SCAN-D4": 33.2, "LC-ωPBE-D3(BJ)": 40.0, "ωB97M-V in C-PCM": 34.5}, "energy_without_thermal_terms_by_ωB97M-V_kJ_per_mol": -33.6, "centre": "Si2", "centre's_charge": 2.02, "centre's_neighbours": [{"atoms": "Si2–O6", "group": "O(Si), which leaves", "length_ang": 1.612, "bond_order": 0.75, "charge": -1.02, "hydrogen_bonds_accepted": 0}, {"atoms": "Si2–F1", "group": "F", "length_ang": 1.608, "bond_order": 0.62, "charge": -0.57, "hydrogen_bonds_accepted": 0, "angle_from_the_leaving_atom": 117}, {"atoms": "Si2–F3", "group": "F", "length_ang": 1.634, "bond_order": 0.58, "charge": -0.61, "hydrogen_bonds_accepted": 0, "angle_from_the_leaving_atom": 99}, {"atoms": "Si2–O4", "group": "O(Si)", "length_ang": 1.611, "bond_order": 0.75, "charge": -1.01, "hydrogen_bonds_accepted": 0, "angle_from_the_leaving_atom": 120}, {"atoms": "Si2–O11", "group": "OH₂", "length_ang": 2.349, "bond_order": 0.2, "charge": -0.79, "hydrogen_bonds_accepted": 0, "angle_from_the_leaving_atom": 83}], "other_changing_bonds": [{"atoms": "O8–H23", "length_ang": 1.419, "bond_order": 0.27}, {"atoms": "O11–H23", "length_ang": 1.068, "bond_order": 0.59}]}, {"point": "intermediate 1", "what": "an adduct", "molecules": "Si₃H₇O₃F₂⁻ + H₃NO + 2 H₂O", "free_energy_at_25_C_kJ_per_mol": {"ωB97M-V": -56.6, "PBE0-D3(BJ)": -46.1, "r²SCAN-D4": -51.7, "LC-ωPBE-D3(BJ)": -51.0, "ωB97M-V in C-PCM": -60.0}, "energy_without_thermal_terms_by_ωB97M-V_kJ_per_mol": -146.3, "centre": "Si2", "centre's_charge": 1.93, "centre's_neighbours": [{"atoms": "Si2–O6", "group": "O(Si), which leaves", "length_ang": 1.68, "bond_order": 0.65, "charge": -1.01, "hydrogen_bonds_accepted": 1}, {"atoms": "Si2–F1", "group": "F", "length_ang": 1.802, "bond_order": 0.41, "charge": -0.61, "hydrogen_bonds_accepted": 1, "angle_from_the_leaving_atom": 88}, {"atoms": "Si2–F3", "group": "F", "length_ang": 1.69, "bond_order": 0.51, "charge": -0.65, "hydrogen_bonds_accepted": 0, "angle_from_the_leaving_atom": 91}, {"atoms": "Si2–O4", "group": "O(Si)", "length_ang": 1.663, "bond_order": 0.68, "charge": -1.02, "hydrogen_bonds_accepted": 0, "angle_from_the_leaving_atom": 119}, {"atoms": "Si2–O11", "group": "OH", "length_ang": 1.658, "bond_order": 0.73, "charge": -0.91, "hydrogen_bonds_accepted": 1, "angle_from_the_leaving_atom": 119}]}, {"point": "saddle 2", "what": "Between the two ends of its descents, Si2–O8 forms.", "unstable_mode_per_cm": "88i", "that_mode_mostly_changes": ["Si2–O8"], "free_energy_at_25_C_kJ_per_mol": {"ωB97M-V": -12.5, "PBE0-D3(BJ)": 0.3, "r²SCAN-D4": -11.6, "LC-ωPBE-D3(BJ)": -7.7, "ωB97M-V in C-PCM": -6.2}, "energy_without_thermal_terms_by_ωB97M-V_kJ_per_mol": -106.8, "centre": "Si2", "centre's_charge": 1.91, "centre's_neighbours": [{"atoms": "Si2–O6", "group": "O(Si), which leaves", "length_ang": 1.72, "bond_order": 0.59, "charge": -1.03, "hydrogen_bonds_accepted": 0}, {"atoms": "Si2–F1", "group": "F", "length_ang": 1.701, "bond_order": 0.52, "charge": -0.61, "hydrogen_bonds_accepted": 1, "angle_from_the_leaving_atom": 89}, {"atoms": "Si2–F3", "group": "F", "length_ang": 1.689, "bond_order": 0.53, "charge": -0.64, "hydrogen_bonds_accepted": 0, "angle_from_the_leaving_atom": 162}, {"atoms": "Si2–O4", "group": "O(Si)", "length_ang": 1.679, "bond_order": 0.64, "charge": -1.03, "hydrogen_bonds_accepted": 0, "angle_from_the_leaving_atom": 101}, {"atoms": "Si2–O8", "group": "O(N)", "length_ang": 2.705, "bond_order": 0.11, "charge": -0.64, "hydrogen_bonds_accepted": 2, "angle_from_the_leaving_atom": 84}, {"atoms": "Si2–O12", "group": "OH", "length_ang": 1.72, "bond_order": 0.62, "charge": -0.91, "hydrogen_bonds_accepted": 1, "angle_from_the_leaving_atom": 91}]}, {"point": "intermediate 2", "what": "an adduct", "molecules": "Si₃H₁₀NO₄F₂⁻ + 2 H₂O", "free_energy_at_25_C_kJ_per_mol": {"ωB97M-V": -33.9, "PBE0-D3(BJ)": -21.5, "r²SCAN-D4": -31.7, "LC-ωPBE-D3(BJ)": -31.9, "ωB97M-V in C-PCM": -33.3}, "energy_without_thermal_terms_by_ωB97M-V_kJ_per_mol": -128.8, "centre": "Si2", "centre's_charge": 1.87, "centre's_neighbours": [{"atoms": "Si2–O6", "group": "O(Si), which leaves", "length_ang": 1.752, "bond_order": 0.53, "charge": -1.03, "hydrogen_bonds_accepted": 0}, {"atoms": "Si2–F1", "group": "F", "length_ang": 1.717, "bond_order": 0.49, "charge": -0.65, "hydrogen_bonds_accepted": 0, "angle_from_the_leaving_atom": 173}, {"atoms": "Si2–F3", "group": "F", "length_ang": 1.71, "bond_order": 0.49, "charge": -0.65, "hydrogen_bonds_accepted": 0, "angle_from_the_leaving_atom": 94}, {"atoms": "Si2–O4", "group": "O(Si)", "length_ang": 1.754, "bond_order": 0.56, "charge": -1.03, "hydrogen_bonds_accepted": 0, "angle_from_the_leaving_atom": 93}, {"atoms": "Si2–O8", "group": "O(N)", "length_ang": 1.883, "bond_order": 0.43, "charge": -0.63, "hydrogen_bonds_accepted": 0, "angle_from_the_leaving_atom": 89}, {"atoms": "Si2–O10", "group": "OH", "length_ang": 1.795, "bond_order": 0.53, "charge": -0.84, "hydrogen_bonds_accepted": 2, "angle_from_the_leaving_atom": 88}]}, {"point": "saddle 3", "what": "Between the two ends of its descents, Si2–O6 breaks.", "unstable_mode_per_cm": "109i", "that_mode_mostly_changes": ["Si2–O6"], "free_energy_at_25_C_kJ_per_mol": {"ωB97M-V": 13.4, "PBE0-D3(BJ)": 20.2, "r²SCAN-D4": 10.0, "LC-ωPBE-D3(BJ)": 16.3, "ωB97M-V in C-PCM": 15.9}, "energy_without_thermal_terms_by_ωB97M-V_kJ_per_mol": -79.5, "centre": "Si2", "centre's_charge": 1.93, "centre's_neighbours": [{"atoms": "Si2–O6", "group": "O(Si), which leaves", "length_ang": 2.719, "bond_order": 0.1, "charge": -1.04, "hydrogen_bonds_accepted": 2}, {"atoms": "Si2–F1", "group": "F", "length_ang": 1.644, "bond_order": 0.56, "charge": -0.61, "hydrogen_bonds_accepted": 0, "angle_from_the_leaving_atom": 172}, {"atoms": "Si2–F3", "group": "F", "length_ang": 1.688, "bond_order": 0.53, "charge": -0.64, "hydrogen_bonds_accepted": 0, "angle_from_the_leaving_atom": 91}, {"atoms": "Si2–O4", "group": "O(Si)", "length_ang": 1.689, "bond_order": 0.64, "charge": -1.01, "hydrogen_bonds_accepted": 0, "angle_from_the_leaving_atom": 78}, {"atoms": "Si2–O8", "group": "O(N)", "length_ang": 1.815, "bond_order": 0.49, "charge": -0.63, "hydrogen_bonds_accepted": 0, "angle_from_the_leaving_atom": 81}, {"atoms": "Si2–O10", "group": "OH", "length_ang": 1.701, "bond_order": 0.66, "charge": -0.87, "hydrogen_bonds_accepted": 1, "angle_from_the_leaving_atom": 76}], "other_imaginary_modes_counted_as_real_per_cm": ["41i"]}, {"point": "the products' complex", "molecules": "Si₂H₆NO₃F₂⁻ + SiH₄O + 2 H₂O", "free_energy_at_25_C_kJ_per_mol": {"ωB97M-V": -31.5, "PBE0-D3(BJ)": -23.7, "r²SCAN-D4": -30.2, "LC-ωPBE-D3(BJ)": -27.0, "ωB97M-V in C-PCM": -28.2}, "energy_without_thermal_terms_by_ωB97M-V_kJ_per_mol": -119.3, "centre": "Si2", "centre's_charge": 1.94, "centre's_neighbours": [{"atoms": "Si2–O6", "group": "OH(Si), which leaves", "length_ang": 4.052, "bond_order": 0, "charge": -0.93, "hydrogen_bonds_accepted": 1}, {"atoms": "Si2–F1", "group": "F", "length_ang": 1.722, "bond_order": 0.48, "charge": -0.65, "hydrogen_bonds_accepted": 0}, {"atoms": "Si2–F3", "group": "F", "length_ang": 1.714, "bond_order": 0.47, "charge": -0.62, "hydrogen_bonds_accepted": 1}, {"atoms": "Si2–O4", "group": "O(Si)", "length_ang": 1.663, "bond_order": 0.67, "charge": -1.02, "hydrogen_bonds_accepted": 0}, {"atoms": "Si2–O8", "group": "O(N)", "length_ang": 1.696, "bond_order": 0.65, "charge": -0.65, "hydrogen_bonds_accepted": 0}, {"atoms": "Si2–O10", "group": "OH", "length_ang": 1.673, "bond_order": 0.71, "charge": -0.92, "hydrogen_bonds_accepted": 0}]}], "barrier": {"at_25_C_kJ_per_mol": {"ωB97M-V": 70.0, "PBE0-D3(BJ)": 66.3, "r²SCAN-D4": 61.7, "LC-ωPBE-D3(BJ)": 67.3, "ωB97M-V in C-PCM": 75.9}, "range_over_the_methods_kJ_per_mol": 14.2, "that_range_as_percent_of_ωB97M-V's_barrier": 20, "by_ωB97M-V_it_runs": "from intermediate 1 to saddle 3", "its_parts_by_ωB97M-V_kJ_per_mol": {"energy_in_a_vacuum": 92.3, "the_continuum": -25.4, "zero_point_energy": -3.1, "thermal_enthalpy": -3.5, "minus_T_times_entropy": 9.7}, "the_same_rise_by_the_structures'_B3LYP-D4_kJ_per_mol": 75.0}, "rates": [{"celsius": 25, "barrier_by_ωB97M-V_kJ_per_mol": 70.0, "log10_of_the_rate_per_second_with_1_mol_per_L_of_etchant": {"ωB97M-V": 0.5, "PBE0-D3(BJ)": 1.2, "r²SCAN-D4": 2.0, "LC-ωPBE-D3(BJ)": 1.0, "ωB97M-V in C-PCM": -0.5}}, {"celsius": 80, "barrier_by_ωB97M-V_kJ_per_mol": 71.5, "log10_of_the_rate_per_second_with_1_mol_per_L_of_etchant": {"ωB97M-V": 2.3, "PBE0-D3(BJ)": 2.8, "r²SCAN-D4": 3.5, "LC-ωPBE-D3(BJ)": 2.7, "ωB97M-V in C-PCM": 1.4}}], "net_reaction": {"about": "That bond's reaction with the neutral reagent, between separate molecules in the continuum with no explicit water, each at 1 mol/L but for water, which is pure. Against eight measured equilibria, ωB97M-V's net reactions are 28 kJ/mol (109%) too favourable for the four in which HF replaces a borate's OH, and 6 (47%) off on average for the rest.", "smiles": "F[Si](F)(O[SiH3])O[SiH3] + NO >> NO[Si](F)(F)O[SiH3] + O[SiH3]", "free_energy_at_25_C_kJ_per_mol": {"ωB97M-V": 22.0, "PBE0-D3(BJ)": 25.0, "r²SCAN-D4": 20.4, "LC-ωPBE-D3(BJ)": 27.2, "CCSD(T)": 23.5, "ωB97M-V in C-PCM": 25.2}, "energy_without_thermal_terms_by_ωB97M-V_kJ_per_mol": 22.8}, "other_saddles_or_held_points": {"about": "These are the structures' own B3LYP-D4 energies, with no thermal terms, above the reactants' complex. None is on the paths above.", "list": [{"between": ["intermediate 2", "an adduct"], "is_a_saddle": true, "energy_kJ_per_mol": -56.1, "changing_bonds_ang": ["N–H 1.30", "O–H 1.19"]}, {"between": ["an adduct", "an adduct"], "is_a_saddle": true, "energy_kJ_per_mol": -49.4, "changing_bonds_ang": ["Si–O 2.75"]}, {"between": ["an adduct", "an adduct"], "is_a_saddle": true, "energy_kJ_per_mol": -17.2, "changing_bonds_ang": ["O–H 1.37", "O–H 1.20", "O–H 1.08", "O–H 1.39", "O–H 1.22", "O–H 1.08"]}, {"between": ["the products' complex", "an adduct"], "is_a_saddle": true, "energy_kJ_per_mol": -9.6, "changing_bonds_ang": ["Si–O 1.92", "O–H 1.25", "O–H 1.17", "O–H 1.11", "O–H 1.35"]}, {"between": ["the products' complex", "an adduct"], "is_a_saddle": true, "energy_kJ_per_mol": -2.7, "changing_bonds_ang": ["Si–O 1.89", "O–H 1.27", "O–H 1.35", "O–H 1.15", "O–H 1.10"]}, {"between": ["the reactants' complex", "an adduct"], "is_a_saddle": false, "energy_kJ_per_mol": 4.7, "changing_bonds_ang": ["Si–O 3.37"]}]}, "starts_in_the_search": 8997, "series": ["Si–OSiH₃, with F or OSiH₃ on the centre, in which what changes is the number of OSiH₃ groups on the centre", "Si(OSiH₃)–OSiH₃, with OH or F on the centre, in which what changes is the number of F groups on the centre", "Si(OSiH₃)F₂–OSiH₃ with each etchant"], "structures_ang": {"the separate cluster": ["F 0.261 2.665 0.626", "Si -0.542 1.388 0.104", "F -1.991 1.951 -0.260", "O 0.155 0.840 -1.214", "Si 0.895 -0.224 -2.245", "O -0.681 0.331 1.283", "Si -0.407 -1.057 2.145", "H 0.279 -0.064 -3.579", "H 0.693 -1.600 -1.737", "H 2.336 0.105 -2.293", "H 0.588 -1.880 1.422", "H 0.105 -0.674 3.479", "H -1.691 -1.781 2.269"], "the reactants' complex": ["F 1.444 -0.321 1.302", "Si 1.946 -1.291 0.135", "F 3.129 -2.103 0.854", "O 0.845 -2.381 -0.249", "Si -0.524 -2.732 -1.122", "O 2.632 -0.484 -1.058", "Si 2.471 0.589 -2.314", "O -1.600 0.991 1.072", "N -1.749 -0.127 1.962", "O -3.521 2.644 1.574", "O -0.192 0.282 -0.959", "O 0.346 2.458 2.021", "H -0.591 -4.212 -1.160", "H -0.412 -2.215 -2.502", "H -1.726 -2.209 -0.442", "H 1.450 0.123 -3.275", "H 2.162 1.941 -1.804", "H 3.794 0.609 -2.980", "H -2.246 -0.852 1.432", "H -0.809 -0.516 2.097", "H -3.269 3.097 2.391", "H 1.127 1.899 1.898", "H -0.789 0.571 -0.178", "H -2.759 1.990 1.390", "H -0.416 1.893 1.664", "H -0.743 0.355 -1.749"], "saddle 1": ["F 1.877 -0.560 1.213", "Si 1.888 -1.294 -0.218", "F 3.008 -2.423 0.154", "O 0.640 -2.262 -0.539", "Si -0.913 -2.430 -1.075", "O 2.661 -0.536 -1.412", "Si 2.763 0.848 -2.312", "O -1.202 0.850 1.385", "N -1.110 -0.174 2.388", "O -3.584 0.744 0.296", "O 0.344 0.449 -0.522", "O -0.852 3.147 2.546", "H -1.862 -2.019 -0.017", "H -1.103 -3.863 -1.391", "H -1.125 -1.614 -2.293", "H 1.568 0.999 -3.172", "H 2.920 2.028 -1.434", "H 3.966 0.698 -3.162", "H -1.582 -1.000 2.002", "H -0.121 -0.444 2.433", "H -4.124 1.414 0.738", "H 0.106 3.275 2.600", "H -0.332 0.610 0.289", "H -2.678 0.806 0.739", "H -0.970 2.244 2.096", "H -0.182 0.507 -1.333"], "intermediate 1": ["F -0.537 -0.924 -0.806", "Si -0.554 -0.067 0.779", "F -0.546 0.706 2.282", "O -1.791 -1.072 1.255", "Si -2.609 -2.307 0.539", "O 1.030 -0.580 1.005", "Si 1.979 -1.625 0.142", "O -0.506 0.128 -3.248", "N -0.860 1.418 -2.750", "O 1.126 3.268 0.689", "O -0.838 1.373 0.009", "O 2.594 1.387 2.246", "H -1.713 -3.438 0.196", "H -3.609 -2.782 1.528", "H -3.328 -1.862 -0.679", "H 2.301 -1.099 -1.206", "H 3.241 -1.755 0.910", "H 1.352 -2.962 0.025", "H -0.160 2.067 -3.123", "H -1.748 1.665 -3.197", "H 0.396 2.659 0.441", "H 2.011 0.660 1.934", "H -0.456 -0.416 -2.432", "H 1.699 2.713 1.260", "H 2.399 1.472 3.192", "H -0.873 1.373 -0.991"], "saddle 2": ["F 1.814 0.058 0.130", "Si 0.405 -0.891 0.230", "F 1.080 -1.836 -0.998", "O 0.830 -1.882 1.517", "Si 0.361 -1.946 3.082", "O -0.365 0.399 1.067", "Si 0.163 1.865 1.564", "O -0.149 0.582 -1.970", "N -0.679 -0.433 -2.756", "O -2.275 1.856 -0.993", "O 2.399 1.158 -2.439", "O -1.122 -1.497 -0.280", "H -1.119 -2.012 3.209", "H 0.842 -0.772 3.854", "H 0.942 -3.173 3.683", "H 0.594 2.735 0.442", "H 1.288 1.765 2.531", "H -0.970 2.533 2.255", "H 0.049 -0.889 -3.325", "H -1.408 -0.085 -3.396", "H -2.460 1.415 -0.151", "H -1.454 1.392 -1.329", "H 1.425 0.956 -2.340", "H 2.745 0.846 -1.588", "H -1.091 -1.146 -2.114", "H -1.847 -0.996 0.117"], "intermediate 2": ["F 1.802 -2.118 0.315", "Si 0.925 -0.752 -0.244", "F 1.355 -1.077 -1.868", "O 2.357 0.247 -0.073", "Si 2.759 1.305 1.089", "O -0.093 0.612 -0.662", "Si -0.044 1.747 -1.822", "O 0.536 -0.447 1.572", "N -0.583 0.329 1.854", "O -0.521 -1.803 -0.392", "O -2.350 -1.374 -2.322", "O -2.462 -1.707 1.440", "H 1.661 2.244 1.454", "H 3.887 2.137 0.582", "H 3.234 0.661 2.346", "H -0.323 1.194 -3.174", "H -1.091 2.761 -1.520", "H 1.265 2.453 -1.885", "H -0.744 0.967 1.049", "H -1.427 -0.281 1.957", "H -3.281 -1.424 1.007", "H -1.794 -1.798 0.703", "H -2.741 -0.512 -2.120", "H -1.649 -1.501 -1.627", "H -0.256 -2.734 -0.374", "H -0.422 0.870 2.713"], "saddle 3": ["F 0.974 -2.507 1.650", "Si 0.684 -1.383 0.486", "F 1.438 -2.204 -0.782", "O 2.038 -0.381 0.608", "Si 2.470 0.733 1.733", "O 0.027 0.680 -1.160", "Si 1.275 1.425 -1.856", "O -0.203 -0.346 1.683", "N -1.002 0.676 1.158", "O -0.832 -1.832 -0.140", "O -2.166 0.073 -2.509", "O -3.264 -1.098 0.792", "H 2.536 0.138 3.093", "H 1.561 1.906 1.776", "H 3.826 1.214 1.368", "H 2.056 2.290 -0.921", "H 2.254 0.482 -2.476", "H 0.826 2.330 -2.963", "H -0.641 0.891 0.140", "H -1.988 0.353 1.127", "H -2.444 -1.474 0.384", "H -3.825 -0.845 0.043", "H -2.573 -0.635 -1.990", "H -1.323 0.291 -2.010", "H -0.782 -2.274 -0.999", "H -0.924 1.498 1.768"], "the products' complex": ["F 2.304 -1.545 1.759", "Si 0.917 -1.369 0.754", "F -0.503 -1.203 -0.191", "O 1.819 -0.700 -0.473", "Si 3.386 -0.240 -0.644", "O -0.985 2.070 -0.229", "Si 0.254 2.354 -1.274", "O 0.316 -0.354 1.972", "N -0.885 0.401 1.816", "O 0.642 -3.019 0.790", "O -3.530 1.194 -1.030", "O -3.200 -1.473 -0.142", "H 4.299 -1.411 -0.605", "H 3.797 0.727 0.403", "H 3.510 0.412 -1.970", "H -0.004 3.671 -1.909", "H 1.559 2.409 -0.567", "H 0.332 1.329 -2.345", "H -0.903 1.393 0.544", "H -1.670 -0.260 1.832", "H -3.462 -2.149 -0.785", "H -2.219 -1.476 -0.157", "H -2.648 1.556 -0.795", "H -3.478 0.254 -0.752", "H 1.301 -3.502 1.308", "H -0.949 0.930 2.690"]}, "run_times": ["search by a learned potential (OrbMol-v2) plus a model of solvation (26 atoms): 965 s on 32 vCPUs (AMD EPYC).", "convergence of saddles, with the descents to their ends, by B3LYP-D4 in C-PCM water, in PySCF, 12 runs (26 atoms): 269 to 3,262 s each on 8 vCPUs (AMD EPYC, Intel Xeon).", "relaxation of the lowest candidates by B3LYP-D4 in C-PCM water, in PySCF, 4 runs (26 atoms): 383 to 650 s each on 8 vCPUs (AMD EPYC).", "vibrations by B3LYP-D4 in C-PCM water, in PySCF, 8 runs (13 to 26 atoms): 110 to 1,977 s each on 16 vCPUs (AMD EPYC, Intel Xeon).", "def2-TZVPD single points in PySCF, in four functionals in SMD water, and in ωB97M-V also in C-PCM and a vacuum, 18 runs (5 to 26 atoms): 28 to 1,253 s each on 4 vCPUs (AMD EPYC, Intel Xeon).", "search by a learned potential (OrbMol-v2) plus a model of solvation, 3 runs (12 to 13 atoms): 82 to 217 s each on 16 vCPUs (AMD EPYC).", "relaxation of the lowest candidates by B3LYP-D4 in C-PCM water, in PySCF, 5 runs (5 to 13 atoms): 17 to 272 s each on 4 vCPUs (AMD EPYC).", "vibrations by B3LYP-D4 in C-PCM water, in PySCF, 4 runs (5 to 13 atoms): 15 to 294 s each on 4 vCPUs (AMD EPYC, Intel Xeon).", "search by a learned potential (OrbMol-v2) plus a model of solvation, 2 runs (5 to 6 atoms): 18 to 72 s each on 4 vCPUs (AMD EPYC)."]}